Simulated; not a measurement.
{"formula": "Li4MnNb2WO12", "space_group": "P1", "property": "refractive index and optical absorption", "method": {"name": "r²SCAN+U by independent particles, moved to HSE06's gap, without excitons, local fields, phonons or spin–orbit coupling", "program": "dft", "known_error": "We have no test on magnets, and in our tests on 54 other crystals with direct gaps over 1.2 eV, it missed the refractive index measured below the gap by 3% on average."}, "notes": ["In a magnet one shift for all transitions is crude, and those within an ion's own shell, which colour many such crystals, are missing. If p, d or f levels of W form a band edge, spin–orbit coupling mixes them, which can brighten a weak or forbidden transition, though not one that parity forbids.", "The onsets share the error of HSE06's gap. In our tests on 44 magnetic insulators of 3d metals, HSE06 missed the measured gap, mostly an edge of absorption, by 0.7 eV on average, and was usually too wide.", "The remaining notes are on the crystal's structure and ground state.", "In our tests on oxides, the gap in r²SCAN with a U missed measured ones by 0.5 eV on average, and was about as often too wide as too narrow.", "r²SCAN+U can choose the wrong magnetic order, or give one to a crystal that really has none."], "caution": "The crystal's structure or ground state is in some doubt; see the notes after the results.", "structure": {"cell": {"a": 5.058, "b": 5.403, "c": 7.388, "alpha": 95.08, "beta": 90.04, "gamma": 90.44}, "sites": [["Li", "1a", 0, 0, 0], ["Li", "1a", 0.0057, 0.9917, 0.4639], ["Li", "1a", 0.4979, 0.5412, -0.0106], ["Li", "1a", 0.5077, 0.6668, 0.3862], ["Mn", "1a", 0.0022, 0.598, 0.1856], ["Nb", "1a", -0.0005, 0.5566, 0.6846], ["Nb", "1a", 0.5112, 0.1131, 0.2063], ["W", "1a", 0.5069, 0.0752, 0.7044], ["O", "1a", 0.1166, 0.6081, 0.9345], ["O", "1a", 0.1998, 0.8983, 0.2422], ["O", "1a", 0.1881, 0.2691, 0.6188], ["O", "1a", 0.31, 0.416, 0.2355], ["O", "1a", 0.3173, 0.7936, 0.6205], ["O", "1a", 0.37, 0.099, 0.9322], ["O", "1a", 0.6306, 0.0969, 0.4495], ["O", "1a", 0.6705, 0.4084, 0.7497], ["O", "1a", 0.7064, 0.7954, 0.1307], ["O", "1a", 0.8098, 0.2999, 0.123], ["O", "1a", 0.8118, 0.919, 0.7509], ["O", "1a", 0.8891, 0.6153, 0.4342]], "relaxed_in": "r²SCAN+U (U = 1.7 eV on Mn and 3 eV on W)", "starting_structure": "a calculated one from the Materials Project"}, "values": {"refractive_index_at_long_wavelengths": 2.32, "electronic_permittivity": 5.36, "refractive_index_at_589_nm": 2.43, "refractive_index_at_589_nm_by_polarisation": {"at 13° from a": 2.41, "at 44° from c": 2.41, "at 39° from b": 2.48}, "birefringence_at_long_wavelengths": 0.055, "birefringence_at_589_nm": 0.07, "abbe_number": 15, "onset_of_direct_absorption_at_1_per_μm_eV": 3.34, "onset_above_band_gap_eV": 0.13, "onset_of_direct_absorption_at_10_per_μm_eV": 3.55, "direct_absorption_at_589_nm_per_μm": 0, "efficiency_of_an_ideal_solar_cell_0.5_μm_thick_by_direct_absorption_percent": 2.0}, "ground_state": {"method": "r²SCAN+U", "program": "dft", "energy_above_hull_meV_per_atom": 43, "magnetic_order": "antiferromagnetic"}, "notes_on_the_results": {"notes": ["Every transition is moved up by 1.05 eV, which makes the least direct gap 3.28 eV, as in HSE06. The band gap in HSE06 is 3.21 eV, and without phonons nothing is absorbed between the two. The calculated cell, of 40 atoms, is nearly 4 copies of a smaller one, whose bands it folds together, so the least direct gap here may be an indirect gap of that smaller cell.", "The transition across r²SCAN+U's least direct gap is weak: its Kane energy 2|p|²/m is 0.03 eV, as a mean over polarisations. The first transition at that point whose mean Kane energy is 1 eV or more lies 1.50 eV higher.", "The polarisations' onsets lie close together: their spread, from where one reaches 1 per μm to where all do, is 0.07 eV.", "Up to 10 eV, the mean ε₂, smoothed by 0.1 eV, has a peak of 8.1 at 6.3 eV.", "The remaining notes are on the crystal's structure and ground state.", "The crystal's relaxation moved far from the starting structure."]}, "run_times": {"this_property": ["HSE06 single point (40 atoms, 16 k-points, spin-polarised): 2.5 min on 16 vCPUs (Intel Xeon).", "r²SCAN+U single point with independent-particle optics (40 atoms, 96 k-points, 24-point k-mesh for the optics, 277 bands, k·p interpolation between the k-points, spin-polarised): 4.9 min on 16 vCPUs (Intel Xeon).", "r²SCAN+U single point with independent-particle optics (40 atoms, 96 k-points, 1 k-point for the optics, 93 empty bands, spin-polarised): 5.7 min on 16 vCPUs (Intel Xeon).", "Together these used 3.5 vCPU-hours."]}}